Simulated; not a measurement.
{"formula": "Cu2WS4", "space_group": "I-42m", "property": "Raman spectrum", "method": {"name": "harmonic modes at Γ, from force constants by displacements in r²SCAN+rVV10, and Born charges and Raman tensors by perturbation theory in r²SCAN, with Placzek's formula for a powder's areas at 532 nm and 300 K, off resonance", "program": "The DFT code, with our own scripts for the modes, their symmetries and their areas", "known_error": "In our tests on 40 insulators, half of 110 measured Raman lines were met within 1.4%, and nine in ten within 7%; the line of largest area was the one that is measured strongest in 8 of 10 crystals (whose spectra we took from memory), and no efficiency was set against a measured one."}, "notes": ["Strongest means of largest area. Widths aren't calculated, and a narrow line may stand taller.", "Only a few kinds of bond are examined in naming a mode's motion, so it may also stretch others.", "Polar modes are given at their transverse frequencies, with only the Raman area that is scattered within about 15 cm⁻¹ of those. Their longitudinal and oblique waves scatter at other frequencies, and are left out of the lines, the total and the shares.", "The values leave out spin–orbit coupling.", "The remaining notes are on the crystal's structure and ground state.", "r²SCAN+rVV10 puts Cu's and Ag's filled d levels too high, so such a compound's gap is typically 0.6 to 1.1 eV too narrow, and can close."], "caution": "Some of these results are doubtful; see the notes after them.", "values": {"lines_allowed_by_symmetry": 11, "strongest_line_cm-1": 462, "strongest_line_percent_of_area": 52, "strongest_line_efficiency_1e-9_per_cm_per_sr": 2900, "total_efficiency_1e-9_per_cm_per_sr": 5700, "lines": [{"frequency_cm-1": 100, "symmetry": "E", "area_percent_of_strongest": 3, "kinetic_energy_and_motion": "Cu 64%, S 27%"}, {"frequency_cm-1": 110, "symmetry": "B2", "area_percent_of_strongest": 18, "kinetic_energy_and_motion": "W 41%, Cu 37%, S 23%"}, {"frequency_cm-1": 197, "symmetry": "E", "area_percent_of_strongest": 6, "kinetic_energy_and_motion": "S 56%, W 24%, Cu 20%"}, {"frequency_cm-1": 201, "symmetry": "E", "area_percent_of_strongest": 3, "kinetic_energy_and_motion": "Cu 68%, S 28%"}, {"frequency_cm-1": 217, "symmetry": "B2", "area_percent_of_strongest": "<1", "kinetic_energy_and_motion": "S 67%, Cu 33%; stretches Cu–S"}, {"frequency_cm-1": 232, "symmetry": "A1", "area_percent_of_strongest": 23, "kinetic_energy_and_motion": "S 100%"}, {"frequency_cm-1": 274, "symmetry": "E", "area_percent_of_strongest": 13, "kinetic_energy_and_motion": "S 79%, Cu 17%; stretches Cu–S"}, {"frequency_cm-1": 297, "symmetry": "B1", "area_percent_of_strongest": 20, "kinetic_energy_and_motion": "S 100%; stretches Cu–S"}, {"frequency_cm-1": 444, "symmetry": "E", "area_percent_of_strongest": 5, "kinetic_energy_and_motion": "S 81%, W 17%; stretches W–S"}, {"frequency_cm-1": 446, "symmetry": "B2", "area_percent_of_strongest": 1, "kinetic_energy_and_motion": "S 81%, W 17%; stretches W–S"}, {"frequency_cm-1": 462, "symmetry": "A1", "area_percent_of_strongest": 100, "kinetic_energy_and_motion": "S 100%; stretches W–S"}], "optical_modes_by_where_symmetry_allows_them": {"Raman": "2A1 + B1", "Raman and infrared": "3B2 + 5E", "neither Raman nor infrared": "2A2"}, "mean_electronic_permittivity": 6.31}, "structure": {"cell": {"a": 5.393, "c": 10.119}, "sites": [["Cu", "4c", 0, 0.5, 0], ["W", "2a", 0, 0, 0], ["S", "8i", 0.239, 0.239, 0.1274]], "relaxed_in": "r²SCAN+rVV10", "starting_structure": "a measured one from the Crystallography Open Database"}, "ground_state": {"method": "r²SCAN+rVV10", "program": "dft", "energy_above_hull_meV_per_atom": 39, "magnetic_order": "none"}, "notes_on_the_results": {"notes": ["In the vibration at 462 cm⁻¹, with the largest move of an atom taken as 0.1 Å, the first-order changes of length include +0.10 Å for W–S (2.23 Å long) and +0.03 Å for Cu–S (2.30 Å long).", "With a least direct gap of only 1.95 eV in r²SCAN+rVV10, the Raman strengths are rough, and in our test a gap of 1.2 eV gave ZnO the wrong strongest line. They grow fast as a gap narrows, so any error in the gap shows in them, and a laser of 2.33 eV that is near the real gap, or above it, gives other strengths, by resonance.", "A separate calculation of its harmonic spectrum, by frozen waves, found no imaginary mode at its own wavevectors."]}, "run_times": {"this_property": ["r²SCAN+rVV10 finite-difference Γ-point phonons with their ground state (7 atoms, 5×5×5 k-mesh): 21 s on 16 vCPUs (AMD EPYC).", "r²SCAN DFPT permittivity and Born charges with their ground state (7 atoms, 5×5×5 k-mesh, further k-points of its own for the field's response): 41 s on 4 vCPUs (Intel Xeon).", "r²SCAN DFPT Raman tensors and χ⁽²⁾ with their ground state (7 atoms, 5×5×5 k-mesh, further k-points of its own for the field's response): 48 s on 16 vCPUs (AMD EPYC).", "Together these used 21 vCPU-minutes."]}}